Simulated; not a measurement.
{"formula": "Cu2VAsO7", "space_group": "C2/c", "property": "random alloy", "of": {"alloy": "Cu2(V1-xAsx)2O7", "x": 0.5}, "method": {"name": "r²SCAN on a special quasirandom cell of 88 atoms, at 0 K and without the entropy of mixing; the gap is HSE06's without spin–orbit coupling, from that cell's highest filled level to its lowest empty one", "program": "The DFT code, and icet 4.0 for the arrangement", "known_error": "In our tests on nine magnetic oxides of copper, HSE06's gap was always wider than the measured one, by 1.4 eV on average."}, "notes": ["The gap is that of one small arrangement, whose outermost levels may lie on a few atoms, so it can differ in a larger cell.", "Without a U, r²SCAN's gap in a compound with moments on an open d shell can be several times too narrow, or missing.", "r²SCAN can choose the wrong magnetic order for an end member, or give one to a crystal that really has none.", "The distances are means over each shared site's 4 nearest atoms.", "The formation energy is relative to fcc Cu, bcc V, black As (not its usual form) and O₂ molecules."], "values": {"band_gap_eV": 3.57, "mixing_energy_meV_per_atom": -1.3, "interaction_parameter_eV_per_shared_site": -0.028, "formation_energy_eV_per_atom": -1.5, "net_spin_moment_μB_per_atom": 0.0, "mean_sizes_of_spin_moments_in_atomic_spheres_μB": {"Cu": 0.68}, "density_g_per_cm3": 4.24, "volume_Å3_per_atom": 12.99, "volume_above_vegards_law_percent": 0.4, "mean_nearest_neighbour_distances_Å": {"V–O": 1.72, "As–O": 1.69}}, "structure": {"cell": {"a": 7.604, "b": 8.097, "c": 9.951, "beta": 111.08}, "sites": [["Cu", "8f", 0.1966, 0.069, 0.487], [{"V": 0.5, "As": 0.5}, "8f", 0.2295, 0.2706, 0.7897], ["O", "4e", 0, 0.6525, 0.25], ["O", "8f", 0.1243, 0.0893, 0.1017], ["O", "8f", 0.256, 0.0886, 0.8688], ["O", "8f", 0.2345, 0.251, 0.3708]], "relaxed_in": "r²SCAN", "starting_structure": "one between the relaxed Cu2V2O7 and Cu2As2O7, both begun in the structure of Cu2V2O7, which is a measured one from the Crystallography Open Database"}, "ground_state": {"method": "r²SCAN", "program": "dft", "energy_above_hull_meV_per_atom": 5}, "notes_on_the_results": {"notes": ["Cu2As2O7 keeps this space group, but differs much from Cu2V2O7 in its atoms' places or its cell's shape, and the mixing energy and Vegard's law are taken from that form.", "Among measured and predicted phases the hull is of Cu3(AsO4)2 (P-1) and CuV2O6 (P-1), and lies 6 meV per atom below those end members.", "The cell's spins were started in the antiferromagnetic order that was found for Cu2As2O7. No other start was tried, so a lower state may exist, and a real alloy's spins may be disordered. The mixing energy is taken from each end member's own lowest state, which for Cu2V2O7 is antiferromagnetic.", "The structure is the supercell's average, in Cu2V2O7's symmetry, and the atoms lie up to 0.24 Å from its sites. A learned potential took the relaxation's first steps, and DFT finished it.", "Another structure of this formula, one from OQMD in space group Cm, lies 6 meV per atom above the crystal."]}, "run_times": {"this_property": ["The learned potential PET-OMat, first guess at the structure, which DFT may not use (22 atoms): 10 s on 4 vCPUs (Intel Xeon).", "r²SCAN single point, 7 runs: from 11 s (22 atoms, 30 k-points, light settings) to 65 s (22 atoms, 30 k-points, spin-polarised, light settings) on 4 vCPUs, summing to 3.3 min.", "r²SCAN single point, 6 runs (spin-polarised): from 6 s (22 atoms, 48 k-points, light settings) to 19 s (22 atoms, 144 k-points) on 16 vCPUs (AMD EPYC), summing to 78 s.", "r²SCAN single point (22 atoms, 144 k-points, spin-polarised): 4 s on one H100 GPU.", "r²SCAN relaxation (22 atoms, 60 k-points, spin-polarised, 8 steps): 20 s on 16 vCPUs (AMD EPYC).", "r²SCAN relaxation (22 atoms, 30 k-points, spin-polarised, 6 steps): 54 s on 4 vCPUs (Intel Xeon 6975P-C).", "r²SCAN single point with band energies (22 atoms, 144 k-points, bands at 78 k-points, spin-polarised): 34 s on 16 vCPUs (AMD EPYC).", "r²SCAN single point with band energies (22 atoms, 144 k-points, bands at 17 k-points, spin-polarised): 4 s on one H100 GPU.", "The learned potential PET-MAD, first guess at the structure, which DFT may not use (22 atoms): 14 s on 4 vCPUs (AMD EPYC).", "r²SCAN single point, 3 runs (22 atoms): from 32 s (72 k-points, light settings) to 41 s (45 k-points, spin-polarised) on 4 vCPUs (Intel Xeon), summing to 1.8 min.", "r²SCAN single point, 22 runs (spin-polarised): from 10 s (22 atoms, 72 k-points, light settings) to 8.9 min (88 atoms, 36 k-points) on 16 vCPUs, summing to 18 min.", "r²SCAN relaxation, 7 runs (spin-polarised): from 13 s (22 atoms, 30 k-points, 2 steps) to 3.5 min (88 atoms, 12 k-points, 6 steps) on 16 vCPUs (Intel Xeon), summing to 6.9 min.", "r²SCAN single point with band energies, 5 runs (spin-polarised): from 42 s (44 atoms, 72 k-points, bands at 12 k-points) to 17 min (88 atoms, 36 k-points, bands at 46 k-points) on 16 vCPUs (Intel Xeon), summing to 34 min.", "The learned potential PET-OMat, relaxations of the shaken end members, with the choice of their supercell (88 atoms): 52 s on 4 vCPUs (AMD EPYC).", "icet and the learned potential PET-OMat, search for a special quasirandom structure, and its relaxation to start DFT from (88 atoms): 58 s on 4 vCPUs (AMD EPYC).", "HSE06 single point with band energies (88 atoms, 4 k-points, bands at 3 k-points, spin-polarised): 8.8 min on 32 vCPUs (Intel Xeon).", "Together these used 22 vCPU-hours and 8 s of an H100.", "Its runs, timed or not, include those on its pure end members."]}}